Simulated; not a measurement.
{"formula": "C3H3KO3", "space_group": "P2_1/c", "property": "band gap under pressure", "method": {"name": "r²SCAN+rVV10, from cells of slightly less and more volume with the shape and atoms relaxed, at 0 K", "program": "dft", "known_error": "In our tests of r²SCAN on nine mostly stiff crystals without moments, the gap's dE/d ln V was on average 1.0 eV from the measured one and its dE/dP 7 meV per GPa, though a soft crystal's error per GPa can be many times that."}, "notes": ["Its molecules, chains or layers are only weakly bound to one another, so the modulus, and any slope per GPa, is rough.", "The remaining notes are on the crystal's structure and ground state.", "The gap in r²SCAN+rVV10 is typically 20 to 30% too narrow, by our tests."], "caution": "Some of these results are doubtful; see the notes after them.", "values": {"gap_slope_with_pressure_meV_per_GPa": -83.7, "gap_slope_with_log_volume_eV": 1.19, "least_direct_gap_slope_with_log_volume_eV": 0.56, "hydrostatic_bulk_modulus_GPa": 14.2}, "structure": {"cell": {"a": 3.891, "b": 5.828, "c": 21.342, "beta": 95.84}, "sites": [["K", "4e", 0.1712, 0.1291, 0.1934], ["H", "4e", 0.2241, 0.709, 0.0012], ["H", "4e", 0.3224, 0.5789, 0.5617], ["H", "4e", 0.342, 0.2292, 0.9678], ["C", "4e", 0.3772, 0.5738, 0.093], ["C", "4e", 0.391, 0.7463, 0.5435], ["C", "4e", 0.4012, 0.114, 0.343], ["O", "4e", 0.2009, 0.0984, 0.5855], ["O", "4e", 0.3165, 0.1825, 0.8302], ["O", "4e", 0.3326, 0.5594, 0.8095]], "relaxed_in": "r²SCAN+rVV10", "starting_structure": "a measured one from the Crystallography Open Database"}, "ground_state": {"method": "r²SCAN+rVV10", "program": "dft", "energy_above_hull_meV_per_atom": 174, "band_gap_eV": 2.82, "magnetic_order": "none"}, "notes_on_the_results": {"notes": ["With 2% less and more volume (steps of 0.02 in ln V), and the shape and atoms relaxed, the pressure changes by +0.29 and −0.27 GPa, which is a bulk modulus of 14.2 GPa. Each 1% of volume changes a by 0.49%, b by 0.01% and c by 0.58%, and the angles too.", "The r²SCAN+rVV10 gap changes by −21 meV when squeezed and by +26 meV when stretched, so dE/d ln V is 1.19 eV and dE/dP is −83.7 meV per GPa.", "The least direct gap changes by −8 meV when squeezed and by +14 meV when stretched, so its dE/d ln V is 0.56 eV and its dE/dP is −39.3 meV per GPa. The two sides differ, so that slope is rough.", "A slope of under 1 eV in the volume is within the method's error, so even its sign is unsure.", "The remaining notes are on the crystal's structure and ground state.", "Its volume ends 6% smaller than in the measured structure from which it began. The calculation leaves out thermal and zero-point expansion."]}, "run_times": {"this_property": ["r²SCAN+rVV10 relaxation in a fixed cell, 9 runs (40 atoms, 80 k-points): from 14 s (1 step) to 45 s (9 steps) on 16 vCPUs (AMD EPYC), summing to 4.7 min.", "r²SCAN+rVV10 single point with band energies, 3 runs (40 atoms, 20 k-points): from 9 s to 12 s (both of those: bands at 36 k-points) on 16 vCPUs (AMD EPYC), summing to 32 s.", "Together these used 84 vCPU-minutes."]}}